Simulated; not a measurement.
{"material": "amorphous GeZnO₃ on 4H-SiC", "family": "amorphous insulators on GaN and silicon carbide", "design": {"channel": "4H-SiC", "host": "Ge", "guest": "Zn", "share": 0.5, "nitrogen": 0}, "what": "one periodic stack of amorphous GeZnO₃ and 4H-SiC(0001), with two interfaces", "formula": "Zn23C120Ge23H24O81Si120", "method": "Quenched from the melt with the learned potential PET-MAD, and partly relaxed in r²SCAN with the channel's inner planes held. The barriers use this stack's line-up, HSE06 edges for the channel, and dielectric-dependent PBE0 edges for the vibrating glass. The channel is two mirrored halves, whose backs are capped with hydrogen and face each other across a gap.", "check_against_measurements": {"summary": "Barriers for holes were compared with 18 photoemission values from three groups, mostly of simple oxides on GaN. A change of insulator within one group's values was 0.63 eV off, against 1.03 eV for predicting no change, but among the metal oxides alone it was hardly better than predicting no change. Barriers for electrons failed the same check (1.6 eV off, no better than no change), and oxynitrides, the interface's own dipole and the other properties are unchecked.", "properties": {"barrier for holes": {"bar": "missed, with an error in a change of 0.63 eV, where 0.5 was allowed and predicting no change gives 1.03", "least_change_taken_as_resolved": "0.65 eV"}}, "failed": {"barrier for electrons": "an error in a change of 1.63 eV, against a bar of 0.50 and 1.60 for predicting no change"}}, "known_limit": "Against 12 measured cases on GaN and SiC, ten of this method's conduction edges were within about 0.8 eV, as often high as low. MgO's was about 3 eV too low, and that of an oxide of Al and Ti 1.5 eV too high. So a change in the barrier for electrons between insulators was no better than predicting none.", "caveats": ["By our own rule, a cell is partly crystallised if its cations' strongest Bragg peak is over half a perfect crystal's. Glassy ones have 0.15 to 0.4 of it, and some lie between.", "The hybrid's gaps of these glasses can miss those of real films by about 2 eV either way. Silica's is 9.9 eV against a measured 8.9 (Afanas'ev and Stesmans, 2000), and MgO's barriers on GaN are 2.3 eV for holes and 0.1 for electrons, against a measured 1.2 and 2.8 (Supardan and colleagues, 2019)."], "quench_ps": 13.8, "partly_crystallised": false, "strongest_bragg_peak_of_the_cations": 0.273, "barriers_ev": {"electrons": -0.22, "holes": 1.899}, "r2scan_gap_at_one_k_point_ev": 2.242, "largest_force_left_ev_angstrom": 0.147, "structure_from_learned_potential": {"lattice_angstrom": [[9.228, 5.328, 0.0], [-9.228, 5.328, 0.0], [0.0, 0.0, 46.374]], "sites_fractional": [["Si", 0.9986, 0.5036, 0.591], ["Si", 0.1652, 0.836, 0.5917], ["Si", 0.9954, 0.002, 0.5904], ["Si", 0.1655, 0.3404, 0.5916], ["Si", 0.3282, 0.6671, 0.5914], ["Si", 0.3326, 0.1707, 0.5908], ["Si", 0.4976, 0.5016, 0.5911], ["Si", 0.6661, 0.8378, 0.5903], ["Si", 0.4997, 0.002, 0.5912], ["Si", 0.6653, 0.3376, 0.5915], ["Si", 0.8324, 0.6751, 0.591], ["Si", 0.829, 0.1667, 0.5905], ["C", 0.1643, 0.6694, 0.5774], ["C", 0.3325, 0.002, 0.5781], ["C", 0.1641, 0.1709, 0.5784], ["C", 0.3321, 0.5031, 0.5774], ["C", 0.4973, 0.8338, 0.5781], ["C", 0.4994, 0.3362, 0.5772], ["C", 0.6645, 0.6698, 0.5776], ["C", 0.8312, 0.0023, 0.5764], ["C", 0.6643, 0.1698, 0.5774], ["C", 0.8326, 0.5056, 0.5784], ["C", 0.0002, 0.8373, 0.5773], ["C", 0.9972, 0.3355, 0.5779], ["Si", 0.1661, 0.6671, 0.5368], ["Si", 0.3333, 0.0002, 0.537], ["Si", 0.1662, 0.1677, 0.537], ["Si", 0.3331, 0.5005, 0.5368], ["Si", 0.4993, 0.8331, 0.5369], ["Si", 0.5, 0.3336, 0.5367], ["Si", 0.6662, 0.6671, 0.5367], ["Si", 0.833, 0.0004, 0.5362], ["Si", 0.6659, 0.1672, 0.5368], ["Si", 0.8333, 0.5011, 0.537], ["Si", 0.0002, 0.8338, 0.5367], ["Si", 0.9996, 0.3336, 0.5369], ["C", 0.1667, 0.5, 0.5232], ["C", 0.3333, 0.8333, 0.5232], ["C", 0.1667, 1.0, 0.5232], ["C", 0.3333, 0.3333, 0.5232], ["C", 0.5, 0.6667, 0.5232], ["C", 0.5, 0.1667, 0.5232], ["C", 0.6667, 0.5, 0.5232], ["C", 0.8333, 0.8333, 0.5232], ["C", 0.6667, 1.0, 0.5232], ["C", 0.8333, 0.3333, 0.5232], ["C", 0.0, 0.6667, 0.5232], ["C", 0.0, 0.1667, 0.5232], ["Si", 0.1667, 0.5, 0.4823], ["Si", 0.3333, 0.8333, 0.4823], ["Si", 0.1667, 1.0, 0.4823], ["Si", 0.3333, 0.3333, 0.4823], ["Si", 0.5, 0.6667, 0.4823], ["Si", 0.5, 0.1667, 0.4823], ["Si", 0.6667, 0.5, 0.4823], ["Si", 0.8333, 0.8333, 0.4823], ["Si", 0.6667, 1.0, 0.4823], ["Si", 0.8333, 0.3333, 0.4823], ["Si", 0.0, 0.6667, 0.4823], ["Si", 0.0, 0.1667, 0.4823], ["C", 0.1667, 0.6667, 0.4687], ["C", 0.3333, 0.0, 0.4687], ["C", 0.1667, 0.1667, 0.4687], ["C", 0.3333, 0.5, 0.4687], ["C", 0.5, 0.8333, 0.4687], ["C", 0.5, 0.3333, 0.4687], ["C", 0.6667, 0.6667, 0.4687], ["C", 0.8333, 0.0, 0.4687], ["C", 0.6667, 0.1667, 0.4687], ["C", 0.8333, 0.5, 0.4687], ["C", 0.0, 0.8333, 0.4687], ["C", 0.0, 0.3333, 0.4687], ["Si", 0.1667, 0.6667, 0.428], ["Si", 0.3333, 0.0, 0.428], ["Si", 0.1667, 0.1667, 0.428], ["Si", 0.3333, 0.5, 0.428], ["Si", 0.5, 0.8333, 0.428], ["Si", 0.5, 0.3333, 0.428], ["Si", 0.6667, 0.6667, 0.428], ["Si", 0.8333, 0.0, 0.428], ["Si", 0.6667, 0.1667, 0.428], ["Si", 0.8333, 0.5, 0.428], ["Si", 0.0, 0.8333, 0.428], ["Si", 0.0, 0.3333, 0.428], ["C", 1.0, 0.5, 0.4146], ["C", 0.1667, 0.8333, 0.4146], ["C", 0.0, 0.0, 0.4146], ["C", 0.1667, 0.3333, 0.4146], ["C", 0.3333, 0.6667, 0.4146], ["C", 0.3333, 0.1667, 0.4146], ["C", 0.5, 0.5, 0.4146], ["C", 0.6667, 0.8333, 0.4146], ["C", 0.5, 1.0, 0.4146], ["C", 0.6667, 0.3333, 0.4146], ["C", 0.8333, 0.6667, 0.4146], ["C", 0.8333, 0.1667, 0.4146], ["Si", 1.0, 0.5, 0.3738], ["Si", 0.1667, 0.8333, 0.3738], ["Si", 0.0, 0.0, 0.3738], ["Si", 0.1667, 0.3333, 0.3738], ["Si", 0.3333, 0.6667, 0.3738], ["Si", 0.3333, 0.1667, 0.3738], ["Si", 0.5, 0.5, 0.3738], ["Si", 0.6667, 0.8333, 0.3738], ["Si", 0.5, 1.0, 0.3738], ["Si", 0.6667, 0.3333, 0.3738], ["Si", 0.8333, 0.6667, 0.3738], ["Si", 0.8333, 0.1667, 0.3738], ["C", 0.1667, 0.6667, 0.3602], ["C", 0.3333, 0.0, 0.3602], ["C", 0.1667, 0.1667, 0.3602], ["C", 0.3333, 0.5, 0.3602], ["C", 0.5, 0.8333, 0.3602], ["C", 0.5, 0.3333, 0.3602], ["C", 0.6667, 0.6667, 0.3602], ["C", 0.8333, 0.0, 0.3602], ["C", 0.6667, 0.1667, 0.3602], ["C", 0.8333, 0.5, 0.3602], ["C", 0.0, 0.8333, 0.3602], ["C", 0.0, 0.3333, 0.3602], ["H", 0.1667, 0.6667, 0.3371], ["H", 0.3333, 0.0, 0.3371], ["H", 0.1667, 0.1667, 0.3371], ["H", 0.3333, 0.5, 0.3371], ["H", 0.5, 0.8333, 0.3371], ["H", 0.5, 0.3333, 0.3371], ["H", 0.6667, 0.6667, 0.3371], ["H", 0.8333, 0.0, 0.3371], ["H", 0.6667, 0.1667, 0.3371], ["H", 0.8333, 0.5, 0.3371], ["H", 0.0, 0.8333, 0.3371], ["H", 0.0, 0.3333, 0.3371], ["Si", 0.0, 0.5018, 0.9982], ["Si", 0.166, 0.8393, 0.0005], ["Si", 0.0036, 0.0035, 0.0051], ["Si", 0.1673, 0.331, 0.9999], ["Si", 0.335, 0.6731, 0.001], ["Si", 0.3374, 0.1707, 0.0005], ["Si", 0.4999, 0.4988, 0.9991], ["Si", 0.6651, 0.8342, 0.0002], ["Si", 0.5039, 0.0051, 0.0011], ["Si", 0.6735, 0.3364, 0.997], ["Si", 0.838, 0.6763, 0.9988], ["Si", 0.8387, 0.1653, 0.9989], ["C", 0.1665, 0.67, 0.0128], ["C", 0.3353, 0.0033, 0.0134], ["C", 0.1717, 0.1713, 0.0153], ["C", 0.3329, 0.5016, 0.0123], ["C", 0.5015, 0.8363, 0.0147], ["C", 0.5053, 0.3358, 0.0129], ["C", 0.6661, 0.6672, 0.0122], ["C", 0.8324, 0.9995, 0.0142], ["C", 0.6733, 0.1702, 0.0127], ["C", 0.8358, 0.5058, 0.0121], ["C", 0.0016, 0.8356, 0.0154], ["C", 0.0021, 0.3344, 0.0124], ["Si", 0.1661, 0.667, 0.054], ["Si", 0.3336, 0.0006, 0.0543], ["Si", 0.1682, 0.1682, 0.0553], ["Si", 0.333, 0.4999, 0.0539], ["Si", 0.5003, 0.8338, 0.0548], ["Si", 0.5017, 0.334, 0.0538], ["Si", 0.6665, 0.6662, 0.0537], ["Si", 0.8321, 0.9999, 0.0548], ["Si", 0.6684, 0.1678, 0.0537], ["Si", 0.8334, 0.501, 0.0533], ["Si", 0.0001, 0.8327, 0.0552], ["Si", 0.0001, 0.3335, 0.0538], ["C", 0.1667, 0.5, 0.0678], ["C", 0.3333, 0.8333, 0.0678], ["C", 0.1667, 1.0, 0.0678], ["C", 0.3333, 0.3333, 0.0678], ["C", 0.5, 0.6667, 0.0678], ["C", 0.5, 0.1667, 0.0678], ["C", 0.6667, 0.5, 0.0678], ["C", 0.8333, 0.8333, 0.0678], ["C", 0.6667, 1.0, 0.0678], ["C", 0.8333, 0.3333, 0.0678], ["C", 0.0, 0.6667, 0.0678], ["C", 0.0, 0.1667, 0.0678], ["Si", 0.1667, 0.5, 0.1086], ["Si", 0.3333, 0.8333, 0.1086], ["Si", 0.1667, 1.0, 0.1086], ["Si", 0.3333, 0.3333, 0.1086], ["Si", 0.5, 0.6667, 0.1086], ["Si", 0.5, 0.1667, 0.1086], ["Si", 0.6667, 0.5, 0.1086], ["Si", 0.8333, 0.8333, 0.1086], ["Si", 0.6667, 1.0, 0.1086], ["Si", 0.8333, 0.3333, 0.1086], ["Si", 0.0, 0.6667, 0.1086], ["Si", 0.0, 0.1667, 0.1086], ["C", 0.1667, 0.6667, 0.1222], ["C", 0.3333, 0.0, 0.1222], ["C", 0.1667, 0.1667, 0.1222], ["C", 0.3333, 0.5, 0.1222], ["C", 0.5, 0.8333, 0.1222], ["C", 0.5, 0.3333, 0.1222], ["C", 0.6667, 0.6667, 0.1222], ["C", 0.8333, 0.0, 0.1222], ["C", 0.6667, 0.1667, 0.1222], ["C", 0.8333, 0.5, 0.1222], ["C", 0.0, 0.8333, 0.1222], ["C", 0.0, 0.3333, 0.1222], ["Si", 0.1667, 0.6667, 0.1629], ["Si", 0.3333, 0.0, 0.1629], ["Si", 0.1667, 0.1667, 0.1629], ["Si", 0.3333, 0.5, 0.1629], ["Si", 0.5, 0.8333, 0.1629], ["Si", 0.5, 0.3333, 0.1629], ["Si", 0.6667, 0.6667, 0.1629], ["Si", 0.8333, 0.0, 0.1629], ["Si", 0.6667, 0.1667, 0.1629], ["Si", 0.8333, 0.5, 0.1629], ["Si", 0.0, 0.8333, 0.1629], ["Si", 0.0, 0.3333, 0.1629], ["C", 1.0, 0.5, 0.1763], ["C", 0.1667, 0.8333, 0.1763], ["C", 0.0, 0.0, 0.1763], ["C", 0.1667, 0.3333, 0.1763], ["C", 0.3333, 0.6667, 0.1763], ["C", 0.3333, 0.1667, 0.1763], ["C", 0.5, 0.5, 0.1763], ["C", 0.6667, 0.8333, 0.1763], ["C", 0.5, 1.0, 0.1763], ["C", 0.6667, 0.3333, 0.1763], ["C", 0.8333, 0.6667, 0.1763], ["C", 0.8333, 0.1667, 0.1763], ["Si", 1.0, 0.5, 0.2172], ["Si", 0.1667, 0.8333, 0.2172], ["Si", 0.0, 0.0, 0.2172], ["Si", 0.1667, 0.3333, 0.2172], ["Si", 0.3333, 0.6667, 0.2172], ["Si", 0.3333, 0.1667, 0.2172], ["Si", 0.5, 0.5, 0.2172], ["Si", 0.6667, 0.8333, 0.2172], ["Si", 0.5, 1.0, 0.2172], ["Si", 0.6667, 0.3333, 0.2172], ["Si", 0.8333, 0.6667, 0.2172], ["Si", 0.8333, 0.1667, 0.2172], ["C", 0.1667, 0.6667, 0.2308], ["C", 0.3333, 0.0, 0.2308], ["C", 0.1667, 0.1667, 0.2308], ["C", 0.3333, 0.5, 0.2308], ["C", 0.5, 0.8333, 0.2308], ["C", 0.5, 0.3333, 0.2308], ["C", 0.6667, 0.6667, 0.2308], ["C", 0.8333, 0.0, 0.2308], ["C", 0.6667, 0.1667, 0.2308], ["C", 0.8333, 0.5, 0.2308], ["C", 0.0, 0.8333, 0.2308], ["C", 0.0, 0.3333, 0.2308], ["H", 0.1667, 0.6667, 0.2538], ["H", 0.3333, 0.0, 0.2538], ["H", 0.1667, 0.1667, 0.2538], ["H", 0.3333, 0.5, 0.2538], ["H", 0.5, 0.8333, 0.2538], ["H", 0.5, 0.3333, 0.2538], ["H", 0.6667, 0.6667, 0.2538], ["H", 0.8333, 0.0, 0.2538], ["H", 0.6667, 0.1667, 0.2538], ["H", 0.8333, 0.5, 0.2538], ["H", 0.0, 0.8333, 0.2538], ["H", 0.0, 0.3333, 0.2538], ["Zn", 0.1315, 0.5035, 0.7678], ["O", 0.348, 0.4787, 0.8201], ["O", 0.1784, 0.1835, 0.6772], ["Ge", 0.9575, 0.729, 0.8326], ["O", 0.8543, 0.4412, 0.7201], ["O", 0.3474, 0.3128, 0.7282], ["O", 0.7021, 0.6674, 0.7832], ["O", 0.5063, 0.9967, 0.6268], ["O", 0.9743, 0.8558, 0.6719], ["Zn", 0.1699, 0.1676, 0.7506], ["O", 0.8611, 0.159, 0.9631], ["O", 0.8174, 0.5378, 0.831], ["Zn", 0.3108, 0.4683, 0.7186], ["Zn", 0.5052, 0.1775, 0.6535], ["Zn", 0.8341, 0.3295, 0.6519], ["Zn", 0.9769, 0.2108, 0.8043], ["O", 0.853, 0.7166, 0.9643], ["O", 0.8295, 0.6928, 0.6267], ["O", 0.1674, 0.2413, 0.7871], ["Ge", 0.7388, 0.1337, 0.8659], ["Ge", 0.5054, 0.038, 0.8991], ["Zn", 0.866, 0.4029, 0.8136], ["Zn", 0.159, 0.0145, 0.6488], ["O", 0.1633, 0.6888, 0.7583], ["O", 0.0479, 0.781, 0.8006], ["O", 0.5056, 0.9997, 0.9659], ["Zn", 0.3226, 0.8505, 0.6589], ["O", 0.799, 0.0083, 0.8667], ["O", 0.1626, 0.8375, 0.6274], ["O", 0.0518, 0.706, 0.8617], ["O", 0.6002, 0.2395, 0.754], ["O", 0.8717, 0.8117, 0.849], ["O", 0.8166, 0.1577, 0.6255], ["Ge", 0.3496, 0.3267, 0.9457], ["O", 0.6442, 0.5479, 0.7307], ["O", 0.1738, 0.3639, 0.6272], ["O", 0.6808, 0.8567, 0.6261], ["Zn", 0.8218, 0.3324, 0.9363], ["O", 0.612, 0.8131, 0.8229], ["Ge", 0.824, 0.0615, 0.7426], ["O", 0.7874, 0.1725, 0.7203], ["O", 0.7006, 0.1727, 0.9022], ["O", 0.983, 0.9919, 0.6258], ["O", 0.3442, 0.6996, 0.9653], ["O", 0.0024, 0.2663, 0.9152], ["O", 0.0221, 0.3698, 0.6724], ["O", 0.2832, 0.7029, 0.8281], ["Ge", 0.8012, 0.9165, 0.8352], ["O", 0.8704, 0.4446, 0.7739], ["Zn", 0.9696, 0.6601, 0.7656], ["Ge", 0.8294, 0.8546, 0.6506], ["Ge", 0.6691, 0.0154, 0.651], ["O", 0.8358, 0.1792, 0.7718], ["O", 0.0032, 0.5039, 0.627], ["O", 0.2185, 0.0421, 0.7269], ["O", 0.8228, 0.243, 0.8371], ["O", 0.4935, 0.8765, 0.9137], ["Zn", 0.9971, 0.6868, 0.6535], ["O", 0.154, 0.6522, 0.6733], ["O", 0.1693, 0.3035, 0.9631], ["O", 0.0028, 0.4999, 0.9633], ["Zn", 0.4699, 0.8763, 0.8309], ["Zn", 0.0577, 0.5095, 0.7061], ["O", 0.4568, 0.623, 0.774], ["O", 0.9841, 0.0792, 0.7272], ["Ge", 0.6662, 0.4832, 0.8559], ["O", 0.5106, 0.8564, 0.6714], ["O", 0.6487, 0.8361, 0.9645], ["Ge", 0.2147, 0.5212, 0.8326], ["Zn", 0.5179, 0.3666, 0.7518], ["Ge", 0.5548, 0.6331, 0.8075], ["Zn", 0.3307, 0.3432, 0.65], ["O", 0.3359, 0.1777, 0.9652], ["O", 0.4206, 0.9716, 0.8021], ["O", 0.7567, 0.573, 0.8884], ["O", 0.4801, 0.4845, 0.9637], ["O", 0.3342, 0.5314, 0.6733], ["O", 0.3207, 0.0258, 0.6751], ["Zn", 0.496, 0.1547, 0.7898], ["Ge", 0.0014, 0.8621, 0.9448], ["O", 0.2555, 0.193, 0.844], ["O", 0.8143, 0.9986, 0.6702], ["O", 0.8123, 0.5447, 0.6748], ["O", 0.4585, 0.3148, 0.7931], ["O", 0.3306, 0.1737, 0.6259], ["Zn", 0.6497, 0.5065, 0.65], ["Ge", 0.3049, 0.2899, 0.813], ["O", 0.3225, 0.322, 0.9102], ["O", 0.3089, 0.6614, 0.6267], ["O", 0.1356, 0.4179, 0.8635], ["O", 0.67, 0.7, 0.6712], ["Ge", 0.5075, 0.6953, 0.6809], ["O", 0.6677, 0.1603, 0.6691], ["Zn", 0.3663, 0.2189, 0.8785], ["O", 0.5445, 0.0165, 0.862], ["Ge", 0.6128, 0.6907, 0.7504], ["O", 0.1503, 0.8459, 0.965], ["O", 0.7055, 0.8778, 0.7439], ["O", 0.4853, 0.6608, 0.7186], ["Ge", 0.0998, 0.4411, 0.8991], ["O", 0.9372, 0.4623, 0.9012], ["O", 0.0724, 0.4296, 0.8072], ["Ge", 0.9384, 0.6259, 0.8915], ["Zn", 0.149, 0.6705, 0.9419], ["Zn", 0.9923, 0.1801, 0.6862], ["O", 0.6839, 0.3309, 0.9628], ["O", 0.0131, 0.0112, 0.9701], ["Ge", 0.1689, 0.5143, 0.6496], ["O", 0.4954, 0.4966, 0.6262], ["O", 0.3718, 0.0745, 0.9045], ["O", 0.5638, 0.3028, 0.8609], ["O", 0.9029, 0.0127, 0.8068], ["Ge", 0.7998, 0.57, 0.7118], ["Ge", 0.5032, 0.8491, 0.9498], ["Ge", 0.0008, 0.1445, 0.9418], ["O", 0.2283, 0.5966, 0.9144], ["Ge", 0.785, 0.2963, 0.7478], ["O", 0.5882, 0.5765, 0.8413], ["Ge", 0.3179, 0.172, 0.6986], ["Zn", 0.2518, 0.813, 0.7891], ["O", 0.0287, 0.7488, 0.9194], ["Zn", 0.0253, 0.9165, 0.7122], ["O", 0.4714, 0.3145, 0.6782], ["O", 0.6706, 0.3467, 0.627], ["O", 0.9944, 0.9966, 0.9209], ["O", 0.1252, 0.4164, 0.7321], ["O", 0.9284, 0.7275, 0.7293]]}, "structure_after_r2scan": {"lattice_angstrom": [[9.228, 5.328, 0.0], [-9.228, 5.328, 0.0], [0.0, 0.0, 46.374]], "sites_fractional": [["Si", 0.9976, 0.4992, 0.591], ["Si", 0.1639, 0.8312, 0.5915], ["Si", 0.9946, 0.9975, 0.5906], ["Si", 0.1643, 0.3358, 0.5913], ["Si", 0.327, 0.6628, 0.5914], ["Si", 0.3307, 0.1658, 0.5907], ["Si", 0.4964, 0.4972, 0.591], ["Si", 0.6655, 0.834, 0.5904], ["Si", 0.4988, 0.9976, 0.5913], ["Si", 0.6635, 0.332, 0.5914], ["Si", 0.8312, 0.6704, 0.5908], ["Si", 0.8281, 0.163, 0.5909], ["C", 0.1633, 0.6653, 0.5773], ["C", 0.3317, 0.9982, 0.5781], ["C", 0.1628, 0.1667, 0.5783], ["C", 0.3312, 0.4995, 0.5774], ["C", 0.4964, 0.8301, 0.5782], ["C", 0.4979, 0.3318, 0.5772], ["C", 0.6635, 0.6662, 0.5776], ["C", 0.8307, 0.9991, 0.5767], ["C", 0.6635, 0.1656, 0.5774], ["C", 0.8313, 0.5012, 0.5785], ["C", 0.999, 0.8334, 0.5772], ["C", 0.9961, 0.3317, 0.578], ["Si", 0.1659, 0.6664, 0.5368], ["Si", 0.3333, 0.9996, 0.5371], ["Si", 0.1658, 0.1669, 0.5371], ["Si", 0.3331, 0.5, 0.5368], ["Si", 0.4992, 0.8324, 0.537], ["Si", 0.4997, 0.3328, 0.5368], ["Si", 0.666, 0.6666, 0.5368], ["Si", 0.833, 1.0, 0.5364], ["Si", 0.6657, 0.1664, 0.5369], ["Si", 0.8331, 0.5004, 0.5371], ["Si", 1.0, 0.8331, 0.5367], ["Si", 0.9993, 0.3329, 0.537], ["C", 0.1667, 0.5, 0.5232], ["C", 0.3333, 0.8333, 0.5232], ["C", 0.1667, 1.0, 0.5232], ["C", 0.3333, 0.3333, 0.5232], ["C", 0.5, 0.6667, 0.5232], ["C", 0.5, 0.1667, 0.5232], ["C", 0.6667, 0.5, 0.5232], ["C", 0.8333, 0.8333, 0.5232], ["C", 0.6667, 1.0, 0.5232], ["C", 0.8333, 0.3333, 0.5232], ["C", 0.0, 0.6667, 0.5232], ["C", 0.0, 0.1667, 0.5232], ["Si", 0.1667, 0.5, 0.4823], ["Si", 0.3333, 0.8333, 0.4823], ["Si", 0.1667, 1.0, 0.4823], ["Si", 0.3333, 0.3333, 0.4823], ["Si", 0.5, 0.6667, 0.4823], ["Si", 0.5, 0.1667, 0.4823], ["Si", 0.6667, 0.5, 0.4823], ["Si", 0.8333, 0.8333, 0.4823], ["Si", 0.6667, 1.0, 0.4823], ["Si", 0.8333, 0.3333, 0.4823], ["Si", 0.0, 0.6667, 0.4823], ["Si", 0.0, 0.1667, 0.4823], ["C", 0.1667, 0.6667, 0.4687], ["C", 0.3333, 0.0, 0.4687], ["C", 0.1667, 0.1667, 0.4687], ["C", 0.3333, 0.5, 0.4687], ["C", 0.5, 0.8333, 0.4687], ["C", 0.5, 0.3333, 0.4687], ["C", 0.6667, 0.6667, 0.4687], ["C", 0.8333, 0.0, 0.4687], ["C", 0.6667, 0.1667, 0.4687], ["C", 0.8333, 0.5, 0.4687], ["C", 0.0, 0.8333, 0.4687], ["C", 0.0, 0.3333, 0.4687], ["Si", 0.1667, 0.6667, 0.428], ["Si", 0.3333, 0.0, 0.428], ["Si", 0.1667, 0.1667, 0.428], ["Si", 0.3333, 0.5, 0.428], ["Si", 0.5, 0.8333, 0.428], ["Si", 0.5, 0.3333, 0.428], ["Si", 0.6667, 0.6667, 0.428], ["Si", 0.8333, 0.0, 0.428], ["Si", 0.6667, 0.1667, 0.428], ["Si", 0.8333, 0.5, 0.428], ["Si", 0.0, 0.8333, 0.428], ["Si", 0.0, 0.3333, 0.428], ["C", 1.0, 0.5, 0.4146], ["C", 0.1667, 0.8333, 0.4146], ["C", 0.0, 0.0, 0.4146], ["C", 0.1667, 0.3333, 0.4146], ["C", 0.3333, 0.6667, 0.4146], ["C", 0.3333, 0.1667, 0.4146], ["C", 0.5, 0.5, 0.4146], ["C", 0.6667, 0.8333, 0.4146], ["C", 0.5, 1.0, 0.4146], ["C", 0.6667, 0.3333, 0.4146], ["C", 0.8333, 0.6667, 0.4146], ["C", 0.8333, 0.1667, 0.4146], ["Si", 1.0, 0.5, 0.3738], ["Si", 0.1667, 0.8333, 0.3738], ["Si", 0.0, 0.0, 0.3738], ["Si", 0.1667, 0.3333, 0.3738], ["Si", 0.3333, 0.6667, 0.3738], ["Si", 0.3333, 0.1667, 0.3738], ["Si", 0.5, 0.5, 0.3738], ["Si", 0.6667, 0.8333, 0.3738], ["Si", 0.5, 1.0, 0.3738], ["Si", 0.6667, 0.3333, 0.3738], ["Si", 0.8333, 0.6667, 0.3738], ["Si", 0.8333, 0.1667, 0.3738], ["C", 0.1667, 0.6667, 0.3602], ["C", 0.3333, 0.0, 0.3602], ["C", 0.1667, 0.1667, 0.3602], ["C", 0.3333, 0.5, 0.3602], ["C", 0.5, 0.8333, 0.3602], ["C", 0.5, 0.3333, 0.3602], ["C", 0.6667, 0.6667, 0.3602], ["C", 0.8333, 0.0, 0.3602], ["C", 0.6667, 0.1667, 0.3602], ["C", 0.8333, 0.5, 0.3602], ["C", 0.0, 0.8333, 0.3602], ["C", 0.0, 0.3333, 0.3602], ["H", 0.1667, 0.6667, 0.3371], ["H", 0.3333, 0.0, 0.3371], ["H", 0.1667, 0.1667, 0.3371], ["H", 0.3333, 0.5, 0.3371], ["H", 0.5, 0.8333, 0.3371], ["H", 0.5, 0.3333, 0.3371], ["H", 0.6667, 0.6667, 0.3371], ["H", 0.8333, 0.0, 0.3371], ["H", 0.6667, 0.1667, 0.3371], ["H", 0.8333, 0.5, 0.3371], ["H", 0.0, 0.8333, 0.3371], ["H", 0.0, 0.3333, 0.3371], ["Si", 0.0015, 0.5002, 0.9988], ["Si", 0.1661, 0.8365, 0.0001], ["Si", 0.0037, 0.0011, 0.0047], ["Si", 0.1678, 0.3285, 0.9996], ["Si", 0.3351, 0.6705, 0.0007], ["Si", 0.3374, 0.1677, 0.0005], ["Si", 0.4998, 0.4966, 0.999], ["Si", 0.6658, 0.8318, 0.0002], ["Si", 0.5041, 0.0023, 0.0004], ["Si", 0.6726, 0.334, 0.9973], ["Si", 0.8375, 0.6728, 0.9989], ["Si", 0.8392, 0.1636, 0.9987], ["C", 0.1673, 0.6683, 0.0128], ["C", 0.3356, 0.0005, 0.013], ["C", 0.1714, 0.1687, 0.0151], ["C", 0.3331, 0.4998, 0.0121], ["C", 0.5017, 0.8341, 0.0144], ["C", 0.5049, 0.3339, 0.0129], ["C", 0.6663, 0.6649, 0.0122], ["C", 0.833, 0.9979, 0.014], ["C", 0.6728, 0.1676, 0.0124], ["C", 0.8361, 0.5033, 0.0121], ["C", 0.0017, 0.8335, 0.0151], ["C", 0.0026, 0.3324, 0.0123], ["Si", 0.1663, 0.6669, 0.054], ["Si", 0.3336, 0.0001, 0.0542], ["Si", 0.1681, 0.1678, 0.0551], ["Si", 0.3328, 0.4995, 0.0538], ["Si", 0.5003, 0.8335, 0.0546], ["Si", 0.5016, 0.3337, 0.0538], ["Si", 0.6664, 0.6657, 0.0537], ["Si", 0.8321, 0.9996, 0.0546], ["Si", 0.6683, 0.1671, 0.0536], ["Si", 0.8334, 0.5006, 0.0534], ["Si", 0.0002, 0.8325, 0.055], ["Si", 0.0003, 0.333, 0.0538], ["C", 0.1667, 0.5, 0.0678], ["C", 0.3333, 0.8333, 0.0678], ["C", 0.1667, 1.0, 0.0678], ["C", 0.3333, 0.3333, 0.0678], ["C", 0.5, 0.6667, 0.0678], ["C", 0.5, 0.1667, 0.0678], ["C", 0.6667, 0.5, 0.0678], ["C", 0.8333, 0.8333, 0.0678], ["C", 0.6667, 1.0, 0.0678], ["C", 0.8333, 0.3333, 0.0678], ["C", 0.0, 0.6667, 0.0678], ["C", 0.0, 0.1667, 0.0678], ["Si", 0.1667, 0.5, 0.1086], ["Si", 0.3333, 0.8333, 0.1086], ["Si", 0.1667, 1.0, 0.1086], ["Si", 0.3333, 0.3333, 0.1086], ["Si", 0.5, 0.6667, 0.1086], ["Si", 0.5, 0.1667, 0.1086], ["Si", 0.6667, 0.5, 0.1086], ["Si", 0.8333, 0.8333, 0.1086], ["Si", 0.6667, 1.0, 0.1086], ["Si", 0.8333, 0.3333, 0.1086], ["Si", 0.0, 0.6667, 0.1086], ["Si", 0.0, 0.1667, 0.1086], ["C", 0.1667, 0.6667, 0.1222], ["C", 0.3333, 0.0, 0.1222], ["C", 0.1667, 0.1667, 0.1222], ["C", 0.3333, 0.5, 0.1222], ["C", 0.5, 0.8333, 0.1222], ["C", 0.5, 0.3333, 0.1222], ["C", 0.6667, 0.6667, 0.1222], ["C", 0.8333, 0.0, 0.1222], ["C", 0.6667, 0.1667, 0.1222], ["C", 0.8333, 0.5, 0.1222], ["C", 0.0, 0.8333, 0.1222], ["C", 0.0, 0.3333, 0.1222], ["Si", 0.1667, 0.6667, 0.1629], ["Si", 0.3333, 0.0, 0.1629], ["Si", 0.1667, 0.1667, 0.1629], ["Si", 0.3333, 0.5, 0.1629], ["Si", 0.5, 0.8333, 0.1629], ["Si", 0.5, 0.3333, 0.1629], ["Si", 0.6667, 0.6667, 0.1629], ["Si", 0.8333, 0.0, 0.1629], ["Si", 0.6667, 0.1667, 0.1629], ["Si", 0.8333, 0.5, 0.1629], ["Si", 0.0, 0.8333, 0.1629], ["Si", 0.0, 0.3333, 0.1629], ["C", 1.0, 0.5, 0.1763], ["C", 0.1667, 0.8333, 0.1763], ["C", 0.0, 0.0, 0.1763], ["C", 0.1667, 0.3333, 0.1763], ["C", 0.3333, 0.6667, 0.1763], ["C", 0.3333, 0.1667, 0.1763], ["C", 0.5, 0.5, 0.1763], ["C", 0.6667, 0.8333, 0.1763], ["C", 0.5, 1.0, 0.1763], ["C", 0.6667, 0.3333, 0.1763], ["C", 0.8333, 0.6667, 0.1763], ["C", 0.8333, 0.1667, 0.1763], ["Si", 1.0, 0.5, 0.2172], ["Si", 0.1667, 0.8333, 0.2172], ["Si", 0.0, 0.0, 0.2172], ["Si", 0.1667, 0.3333, 0.2172], ["Si", 0.3333, 0.6667, 0.2172], ["Si", 0.3333, 0.1667, 0.2172], ["Si", 0.5, 0.5, 0.2172], ["Si", 0.6667, 0.8333, 0.2172], ["Si", 0.5, 1.0, 0.2172], ["Si", 0.6667, 0.3333, 0.2172], ["Si", 0.8333, 0.6667, 0.2172], ["Si", 0.8333, 0.1667, 0.2172], ["C", 0.1667, 0.6667, 0.2308], ["C", 0.3333, 0.0, 0.2308], ["C", 0.1667, 0.1667, 0.2308], ["C", 0.3333, 0.5, 0.2308], ["C", 0.5, 0.8333, 0.2308], ["C", 0.5, 0.3333, 0.2308], ["C", 0.6667, 0.6667, 0.2308], ["C", 0.8333, 0.0, 0.2308], ["C", 0.6667, 0.1667, 0.2308], ["C", 0.8333, 0.5, 0.2308], ["C", 0.0, 0.8333, 0.2308], ["C", 0.0, 0.3333, 0.2308], ["H", 0.1667, 0.6667, 0.2538], ["H", 0.3333, 0.0, 0.2538], ["H", 0.1667, 0.1667, 0.2538], ["H", 0.3333, 0.5, 0.2538], ["H", 0.5, 0.8333, 0.2538], ["H", 0.5, 0.3333, 0.2538], ["H", 0.6667, 0.6667, 0.2538], ["H", 0.8333, 0.0, 0.2538], ["H", 0.6667, 0.1667, 0.2538], ["H", 0.8333, 0.5, 0.2538], ["H", 0.0, 0.8333, 0.2538], ["H", 0.0, 0.3333, 0.2538], ["Zn", 0.1948, 0.4652, 0.7648], ["O", 0.3357, 0.4268, 0.8197], ["O", 0.173, 0.1712, 0.6803], ["Ge", 0.9578, 0.6745, 0.8297], ["O", 0.8494, 0.4001, 0.7181], ["O", 0.3478, 0.2789, 0.7299], ["O", 0.6605, 0.5991, 0.7797], ["O", 0.5057, 0.9901, 0.6271], ["O", 0.9725, 0.8392, 0.672], ["Zn", 0.1699, 0.1286, 0.7512], ["O", 0.865, 0.16, 0.9625], ["O", 0.82, 0.4842, 0.8316], ["Zn", 0.3021, 0.4115, 0.7099], ["Zn", 0.5054, 0.1664, 0.6529], ["Zn", 0.8322, 0.3243, 0.6546], ["Zn", 0.9642, 0.1612, 0.803], ["O", 0.8511, 0.7075, 0.964], ["O", 0.8282, 0.6847, 0.6266], ["O", 0.1547, 0.182, 0.7895], ["Ge", 0.7384, 0.0784, 0.8617], ["Ge", 0.511, 0.0089, 0.8948], ["Zn", 0.8551, 0.347, 0.8101], ["Zn", 0.1556, 0.0022, 0.6487], ["O", 0.152, 0.616, 0.7518], ["O", 0.0451, 0.7138, 0.7973], ["O", 0.508, 0.9943, 0.965], ["Zn", 0.3239, 0.836, 0.6575], ["O", 0.7916, 0.9483, 0.8601], ["O", 0.1607, 0.8286, 0.6271], ["O", 0.0521, 0.6752, 0.8613], ["O", 0.5868, 0.1915, 0.7469], ["O", 0.868, 0.7636, 0.8403], ["O", 0.8144, 0.1518, 0.626], ["Ge", 0.3505, 0.3214, 0.946], ["O", 0.638, 0.5132, 0.7274], ["O", 0.1715, 0.3548, 0.6269], ["O", 0.6807, 0.8504, 0.6263], ["Zn", 0.836, 0.3412, 0.9407], ["O", 0.5896, 0.7544, 0.8197], ["Ge", 0.8145, 0.0098, 0.7467], ["O", 0.8064, 0.1316, 0.7202], ["O", 0.7071, 0.1279, 0.8966], ["O", 0.9827, 0.9831, 0.626], ["O", 0.3434, 0.6956, 0.9648], ["O", 0.0107, 0.2403, 0.9128], ["O", 0.0222, 0.3625, 0.673], ["O", 0.274, 0.6544, 0.8231], ["Ge", 0.7834, 0.8563, 0.8278], ["O", 0.831, 0.3924, 0.7724], ["Zn", 0.9617, 0.5936, 0.7625], ["Ge", 0.83, 0.8449, 0.6506], ["Ge", 0.6724, 0.0066, 0.6513], ["O", 0.808, 0.1346, 0.7723], ["O", 0.003, 0.4985, 0.6271], ["O", 0.2175, 0.0075, 0.7261], ["O", 0.832, 0.1937, 0.8339], ["O", 0.4934, 0.8518, 0.913], ["Zn", 0.9996, 0.6749, 0.6535], ["O", 0.1576, 0.6422, 0.6739], ["O", 0.1706, 0.2988, 0.9626], ["O", 0.007, 0.4977, 0.9637], ["Zn", 0.4549, 0.8328, 0.8272], ["Zn", 0.0817, 0.5071, 0.7102], ["O", 0.4214, 0.5687, 0.772], ["O", 0.9728, 0.0175, 0.7343], ["Ge", 0.6663, 0.4424, 0.8552], ["O", 0.5104, 0.8416, 0.6715], ["O", 0.6509, 0.8321, 0.9645], ["Ge", 0.199, 0.4734, 0.8299], ["Zn", 0.5261, 0.3377, 0.7518], ["Ge", 0.5243, 0.572, 0.8059], ["Zn", 0.3273, 0.3281, 0.6493], ["O", 0.3367, 0.1723, 0.9652], ["O", 0.4065, 0.9134, 0.7952], ["O", 0.7565, 0.5505, 0.8862], ["O", 0.4798, 0.481, 0.9635], ["O", 0.3325, 0.5153, 0.6711], ["O", 0.3186, 0.0105, 0.6736], ["Zn", 0.4787, 0.0921, 0.7804], ["Ge", 0.0, 0.8468, 0.9443], ["O", 0.2523, 0.1509, 0.846], ["O", 0.8157, 0.9871, 0.6705], ["O", 0.811, 0.5172, 0.673], ["O", 0.4447, 0.2536, 0.7918], ["O", 0.3259, 0.1645, 0.6258], ["Zn", 0.652, 0.4996, 0.6485], ["Ge", 0.2991, 0.234, 0.8137], ["O", 0.3318, 0.3074, 0.9102], ["O", 0.3063, 0.6541, 0.6268], ["O", 0.1199, 0.3894, 0.8622], ["O", 0.6692, 0.6862, 0.6709], ["Ge", 0.5047, 0.6784, 0.6799], ["O", 0.6661, 0.1475, 0.6704], ["Zn", 0.3667, 0.1917, 0.8806], ["O", 0.5412, 0.9722, 0.8575], ["Ge", 0.5848, 0.6429, 0.7477], ["O", 0.1494, 0.8384, 0.9643], ["O", 0.6728, 0.8326, 0.7447], ["O", 0.4684, 0.6193, 0.7167], ["Ge", 0.0943, 0.4167, 0.8985], ["O", 0.9319, 0.4382, 0.9026], ["O", 0.0699, 0.3855, 0.8023], ["Ge", 0.937, 0.6033, 0.8913], ["Zn", 0.1564, 0.661, 0.9409], ["Zn", 0.9831, 0.1736, 0.6913], ["O", 0.6825, 0.3293, 0.9628], ["O", 0.0124, 0.0047, 0.9696], ["Ge", 0.1639, 0.5023, 0.6495], ["O", 0.4938, 0.4889, 0.6261], ["O", 0.3738, 0.0379, 0.9022], ["O", 0.5629, 0.2652, 0.8632], ["O", 0.8682, 0.9553, 0.7979], ["Ge", 0.7954, 0.531, 0.7102], ["Ge", 0.5056, 0.8431, 0.9495], ["Ge", 0.9997, 0.1295, 0.942], ["O", 0.2238, 0.5729, 0.9134], ["Ge", 0.7761, 0.2516, 0.7448], ["O", 0.5823, 0.5218, 0.8376], ["Ge", 0.3137, 0.1461, 0.6986], ["Zn", 0.2433, 0.749, 0.7822], ["O", 0.0243, 0.7285, 0.9189], ["Zn", 0.0202, 0.879, 0.7131], ["O", 0.463, 0.2962, 0.678], ["O", 0.6655, 0.3349, 0.6269], ["O", 0.99, 0.9778, 0.9206], ["O", 0.1252, 0.3644, 0.7287], ["O", 0.9322, 0.6831, 0.7279]]}, "definitions": "The barrier for holes is the channel's valence edge less the insulator's, and that for electrons is the insulator's conduction edge less the channel's. By our own rule, the glass's valence edge passes over one filled level for every 20 anions, which in oxides usually puts it 0.2 to 0.7 eV under the highest, and with nitrogen can put it further. Its conduction edge passes over up to as many empty levels that are spread over fewer than ten atoms.", "run_times": ["r²SCAN and HSE06 on the channel's crystal (8 atoms): 8 s on 16 vCPUs (Intel Xeon).", "melt, quench and vibrations of the glass with PET-MAD, 6 runs (125 atoms): 2,520 to 3,848 s each on 4 vCPUs (AMD EPYC).", "r²SCAN relaxation of the glass in the DFT code, 6 runs (125 atoms): 154 to 912 s each on 16 vCPUs (AMD EPYC, Intel Xeon).", "levels of the glass in the DFT code, once with HSE06 and twice with dielectric-dependent PBE0, 6 runs (125 atoms): 476 to 1,098 s each on 16 vCPUs (AMD EPYC, Intel Xeon).", "melt and quench of the insulator on the channel with PET-MAD, 10 runs (295 atoms): 1,031 to 1,804 s each on 16 vCPUs (AMD EPYC, Intel Xeon).", "r²SCAN relaxation of the stack in the DFT code, 10 runs (391 atoms): 221 to 898 s each on 16 vCPUs (AMD EPYC, Intel Xeon)."]}